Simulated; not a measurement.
{"formula": "BaGaTaO5", "space_group": "C2/c", "property": "Seebeck coefficient against doping and temperature", "of": {"carriers": "holes"}, "method": {"name": "Boltzmann equation at a constant relaxation time, on HSE06's bands with spin–orbit coupling, as our own script fitted them to its levels and r²SCAN's", "program": "The DFT code and BoltzTraP2 26.3.1", "known_error": "In our only tests with gaps over 1 eV in r²SCAN, on three oxides and TiCoSb, whose gaps reach 2.2 eV, it fell short of all 14 measured coefficients, typically by a third."}, "notes": ["BoltzTraP2 interpolated the bands from 203 k-points that symmetry leaves distinct, and misses further points near the edges by about 1 meV.", "Each mass is that of one parabolic band with as many holes and the same conductivity or Seebeck coefficient.", "The values without an axis are for grains of all orientations side by side. In so low a symmetry the axes are the conductivity's principal ones, which are found anew at each doping and temperature.", "While one sign of carrier conducts, the coefficient depends on how the relaxation time changes with energy, and not on its length. The second set of values has scattering in proportion to the density of states, which in doped crystals missed measurements by more, nearly always falling short, and sometimes had the wrong sign.", "Doping only moves the Fermi level in the static crystal's bands, which is crude at 10²¹ per cm³. Phonon drag and polarons are left out, and whether the crystal can be so doped or so heated isn't calculated.", "The remaining notes are on the crystal's structure and ground state.", "In a wide-gap oxide of Ti, V, Nb, Ta, Mo or W, the gap in r²SCAN is typically 0 to 15% below the measured edge of absorption, by our tests."], "caution": "Some of these results are doubtful; see the notes after them.", "values": {"net_doping_per_cm3": [1e+18, 1e+19, 1e+20, 1e+21], "seebeck_coefficient_microvolt_per_K": {"300 K": [708, 510, 313, 124], "600 K": [779, 581, 383, 189], "900 K": [827, 629, 431, 236]}, "seebeck_coefficient_with_scattering_by_density_of_states_microvolt_per_K": {"300 K": [660, 462, 267, 88], "600 K": [736, 537, 339, 146], "900 K": [782, 584, 386, 190]}, "seebeck_coefficient_by_axis_microvolt_per_K": {"best conducting": {"300 K": [710, 512, 315, 126], "600 K": [780, 581, 383, 188], "900 K": [824, 625, 427, 232]}, "second": {"300 K": [699, 501, 303, 118], "600 K": [780, 582, 384, 194], "900 K": [833, 635, 437, 243]}, "third": {"300 K": [722, 524, 326, 129], "600 K": [777, 578, 380, 182], "900 K": [826, 628, 429, 234]}}, "conductivity_over_relaxation_time_1e18_per_ohm_m_s": {"300 K": [0.008, 0.08, 0.79, 7.1], "600 K": [0.0057, 0.057, 0.57, 5.1], "900 K": [0.0043, 0.043, 0.42, 3.9]}, "conductivity_over_relaxation_time_by_axis_1e18_per_ohm_m_s": {"best conducting": {"300 K": [0.011, 0.11, 1.1, 10], "600 K": [0.0082, 0.082, 0.82, 7.4], "900 K": [0.0061, 0.061, 0.6, 5.6]}, "second": {"300 K": [0.0087, 0.087, 0.85, 7.0], "600 K": [0.006, 0.06, 0.59, 5.3], "900 K": [0.0045, 0.045, 0.45, 4.2]}, "third": {"300 K": [0.004, 0.04, 0.4, 3.9], "600 K": [0.003, 0.03, 0.3, 2.7], "900 K": [0.0022, 0.022, 0.22, 2.0]}}, "fermi_level_below_the_valence_band_top_eV": {"300 K": [-0.15, -0.09, -0.03, 0.05], "600 K": [-0.36, -0.25, -0.12, 0.01], "900 K": [-0.6, -0.42, -0.24, -0.05]}, "conductivity_mass_in_electron_masses": {"300 K": [3.5, 3.5, 3.6, 4.0], "600 K": [4.9, 4.9, 5.0, 5.5], "900 K": [6.6, 6.6, 6.7, 7.2]}, "seebeck_mass_in_electron_masses": {"300 K": [5.3, 5.3, 5.2, 4.7], "600 K": [4.6, 4.6, 4.6, 4.4], "900 K": [4.4, 4.4, 4.4, 4.4]}, "highest_power_factor_over_relaxation_time_1e10_W_per_m_K2_s": {"300 K": 12, "600 K": 18, "900 K": 22}, "doping_at_that_power_factor_per_cm3": {"300 K": 5e+20, "600 K": 1e+21, "900 K": 1e+21}, "seebeck_coefficient_at_that_power_factor_microvolt_per_K": {"300 K": 172, "600 K": 189, "900 K": 236}, "gap_of_these_bands_eV": 5.01}, "structure": {"cell": {"a": 7.081, "b": 9.457, "c": 7.555, "beta": 113.88}, "sites": [["Ba", "4e", 0, 0.3316, 0.25], ["Ga", "4e", 0, 0.6895, 0.25], ["Ta", "4a", 0, 0, 0], ["O", "4e", 0, 0.0544, 0.25], ["O", "8f", 0.0888, 0.1967, 0.599], ["O", "8f", 0.2074, 0.4324, 0.9063]], "relaxed_in": "r²SCAN", "starting_structure": "a calculated one from the Alexandria database"}, "ground_state": {"method": "r²SCAN", "program": "dft", "energy_above_hull_meV_per_atom": 19, "magnetic_order": "none"}, "notes_on_the_results": {"notes": ["The bands are r²SCAN's, corrected by a fit to HSE06's own levels at 40 k-points. Near the edges the fit misses a point that is left out of it by about 3 meV, on average.", "The bands have a gap of 5.01 eV, against a gap of 3.93 eV in r²SCAN with spin–orbit coupling.", "Within 0.3 eV of their top, the valence bands have maxima at a point near k = (0.35, 0.01, −0.1) (2 valleys), at a point near k = (0.51, 0.01, −0.45) (2 valleys, 0.15 eV lower), at Γ (one valley, 0.16 eV lower), at a point near k = (0.72, 0, −0.47) (2 valleys, 0.26 eV lower) and further off at other points. Here k is in the reciprocal axes of the conventional cell. Valleys with a barrier of under 15 meV between them count as one.", "The highest power factor is sought among the dopings of 10¹⁷ to 10²¹ per cm³ that give the coefficient the carriers' own sign, and leave the Fermi level within 0.5 eV of the gap. At 600 and 900 K it is still rising at one of those limits."]}, "run_times": {"this_property": ["r²SCAN+SOC single point with band energies, 6 runs (16 atoms, 45 k-points): from 14 s (bands at 13 k-points) to 53 s (bands at 79 k-points) on 16 vCPUs (AMD EPYC), summing to 2.7 min.", "Gaussian-process model of a hybrid's correction to the bands, 3 runs: 2 to 3 s each on 4 vCPUs (AMD EPYC), summing to 7 s.", "HSE06+SOC single point with band energies, 3 runs (16 atoms, 3×3×3 k-mesh, light settings): from 87 s (bands at 9 k-points) to 1.9 min (bands at 12 k-points) on 16 vCPUs (AMD EPYC), summing to 4.9 min.", "BoltzTraP2, band interpolation and Boltzmann transport (16 atoms, 15 bands, 203 irreducible k-points): 6 s on 4 vCPUs (AMD EPYC).", "BoltzTraP2, band interpolation and search for valleys (16 atoms, 15 bands, 203 irreducible k-points): 3 s on 4 vCPUs (AMD EPYC).", "Together these used 2.0 vCPU-hours."]}}